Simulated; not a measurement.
{"formula": "CoNiGa3", "space_group": "P2/m", "property": "plasma frequency and Fermi velocity", "method": {"name": "r²SCAN", "program": "The DFT code and BoltzTraP2 26.3.1", "known_error": "In our tests on 28 metals, its plasma frequencies missed the measured ones by 13% in the median and were mostly too high, most of all in the magnets Fe and FeSn, at 1.7 and 2.6 times the measured."}, "notes": ["BoltzTraP2 interpolated the bands from 1098 irreducible k-points. The sums over the Fermi surface are at 300 K, without spin–orbit coupling. The plasma frequency is Drude's, unscreened. All electrons are taken to have one mean free path λ, which isn't calculated. Correlations that make electrons heavier are left out.", "These are the figures of the magnetic order that is given, and can change much with that order.", "The remaining notes are on the crystal's structure and ground state.", "r²SCAN puts the magnetic metals Cr, Fe and Co too low in energy beside many of their compounds, so one that has been made can seem unstable, most of all where that element is among its competing phases."], "caution": "The crystal's structure or ground state is in some doubt; see the notes after the results.", "values": {"plasma_frequency_eV": 4.03, "rms_fermi_velocity_1e5_m_per_s": 4.58, "resistivity_times_mean_free_path_1e-16_ohm_m2": 16.1, "lowest_plasma_frequency_eV": 3.76, "highest_plasma_frequency_eV": 4.2, "resistivity_times_mean_free_path_along_best_axis_1e-16_ohm_m2": 14.5, "resistivity_times_mean_free_path_along_worst_axis_1e-16_ohm_m2": 18.7, "spin_polarisation_of_current_percent": 22}, "structure": {"cell": {"a": 6.566, "b": 2.676, "c": 8.164, "beta": 107.04}, "sites": [["Co", "2m", 0.1699, 0, 0.1724], ["Ni", "2m", 0.1959, 0, 0.6793], ["Ga", "2n", 0.1594, 0.5, 0.418], ["Ga", "2n", 0.1666, 0.5, 0.921], ["Ga", "2n", 0.4864, 0.5, 0.2438]], "relaxed_in": "r²SCAN", "starting_structure": "a calculated one from the Alexandria database"}, "ground_state": {"method": "r²SCAN", "program": "dft", "energy_above_hull_meV_per_atom": 51, "magnetic_order": "ferromagnetic", "kind_of_order_is_decided_in_this_method": false}, "notes_on_the_results": {"notes": ["The plasma frequency is 4.20 eV at 5° from the normal to the ab plane, 4.11 along b and 3.76 at 5° from a, with a root mean square of 4.03.", "The resistivity times λ is 14.5 × 10⁻¹⁶ Ω m² along b, 15.6 at 7° from the normal to the ab plane and 18.7 at 7° from a, with a harmonic mean of 16.1.", "The mean plasma frequency is 3.15 eV for the majority spin and 2.52 eV for the minority spin, which add in squares. In these sums the two spins have 0.24 and 0.17 states per eV and atom, with root-mean-square velocities of 4.64 and 4.48 × 10⁵ m/s. With one relaxation time, the current's spin polarisation is 22%, in favour of the majority spin.", "The remaining notes are on the crystal's structure and ground state.", "Another structure of this formula, one from Alexandria in space group Imma, lies 17 meV per atom below the crystal.", "The magnetic order is undecided, since the lowest states are too close to rank with confidence. DFT often gives a metal weak moments that the real one lacks, so this one's may not be real."]}, "run_times": {"this_property": ["r²SCAN single point with band energies, 6 runs (10 atoms, 672 k-points, spin-polarised): from 39 s (bands at 416 k-points) to 79 s (bands at 320 k-points) on 16 vCPUs, summing to 5.4 min.", "BoltzTraP2, band interpolation and Boltzmann transport, 3 runs (10 atoms): from 8 s (13 bands, 155 irreducible k-points) to 13 s (13 bands, 1,098 irreducible k-points) on 4 vCPUs (AMD EPYC), summing to 31 s.", "Together these used 89 vCPU-minutes."]}}